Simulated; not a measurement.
{"formula": "Zr6InBi", "space_group": "Amm2", "property": "orbital make-up of the electronic states", "method": {"name": "r²SCAN, with Löwdin's projections of the states", "program": "our DFT code", "known_error": "In our tests on 61 crystals, our DFT code and VASP agreed within 0.05 eV on a centre and 1 point on a share nine times in ten, but another choice of orbitals often changes a share by 10 to 60% of itself, and typically moves a centre by 0.1 eV, or by 0.3 for an early metal's d and 0.7 for a metal's p."}, "notes": ["Our DFT code projects the states on free atoms' orbitals, made orthogonal by Löwdin's method, and our own script averages over energy, so counts and shares are approximate.", "A shell's centre is the mean energy of the middle 80% of its filled states, over all its element's atoms, and its marks are the means around their 10% and 90% points. Its count includes its share of the bonds, so a formally empty shell has one too.", "Energies are from the Fermi level, and states are counted down to −17 eV. A shell may have gaps between its marks, so its centre is a mean and needn't be a level. Weight in a distant band can pull a mark far out, and the centre too.", "Densities of states are of both spins, and are converged to about 5%, except beside narrow peaks and in dips. Those at the Fermi level are averaged over about 0.1 eV, so beside a steep edge they take in its tail.", "The rest of the states lies in shells that aren't named, such as most elements' outer s, or in no orbital, as between the atoms. Most metals' empty p shells aren't projected on, so their neighbours' counts and shares take in part of that weight.", "These states are calculated without spin–orbit coupling, which would split Bi 6p and In 5p."], "caution": "The crystal's structure or ground state is in some doubt; see the notes after the results.", "structure": {"cell": {"a": 5.221, "b": 6.745, "c": 10.358}, "sites": [["Zr", "2a", 0, 0, 0], ["Zr", "2b", 0.5, 0, 0.2604], ["Zr", "4d", 0, 0.2288, 0.7262], ["Zr", "4e", 0.5, 0.228, 0.5352], ["In", "2a", 0, 0, 0.4612], ["Bi", "2b", 0.5, 0, 0.8002]], "relaxed_in": "r²SCAN", "starting_structure": "a calculated one from the Alexandria database"}, "values": {"filled_shells": {"Zr 4d": {"electrons_per_atom": 3.1, "centre_eV": -1.28, "lower_mark_eV": -3.6, "upper_mark_eV": -0.3}, "In 5s": {"electrons_per_atom": 1.1, "centre_eV": -6.08, "lower_mark_eV": -6.6, "upper_mark_eV": -3.6}, "In 5p": {"electrons_per_atom": 2.5, "centre_eV": -2.11, "lower_mark_eV": -4.1, "upper_mark_eV": -0.5}, "Bi 6s": {"electrons_per_atom": 1.6, "centre_eV": -11.8, "lower_mark_eV": -12.0, "upper_mark_eV": -10.0}, "Bi 6p": {"electrons_per_atom": 3.5, "centre_eV": -3.66, "lower_mark_eV": -4.6, "upper_mark_eV": -1.7}}, "states_at_the_fermi_level_per_eV_per_atom": 0.68, "mean_states_per_eV_per_atom_in_ranges_from_the_fermi_level": {"−1.5 to 0 eV": 1.11, "−0.3 to 0 eV": 1.08, "0 to 0.3 eV": 0.64, "0 to 1.5 eV": 0.77}, "shares_at_the_fermi_level_percent": {"Zr 4d": 85, "In 5p": 6, "Bi 6p": 2, "the rest": 7}, "states_at_the_fermi_level_per_eV_per_atom_of_its_element": {"Zr 4d": 0.77, "In 5s": 0.018, "In 5p": 0.34, "Bi 6s": 0.015, "Bi 6p": 0.086}}, "ground_state": {"method": "r²SCAN", "program": "our DFT code", "energy_above_hull_meV_per_atom": 39, "magnetic_order": "none"}, "notes_on_the_results": {"notes": ["Within 1.5 eV of the Fermi level the density of states, per eV and atom and averaged over about 0.1 eV, is highest (1.63) at −0.55 eV. It stays above half of that from −1.03 to −0.03 eV. Within 1.5 eV of the Fermi level it is lowest (0.59) at −1.15 eV.", "The remaining notes are on the crystal's structure and ground state.", "The crystal's relaxation moved far from the starting structure."]}, "run_times": {"this_property": ["Our DFT code, r²SCAN single point with density of states (8 atoms, 7×7×7 k-mesh, 1,872-point k-mesh for the density of states): 42 s on 16 vCPUs (AMD EPYC)."]}}